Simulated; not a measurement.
{"formula": "MgTiPd", "space_group": "P4/nmm", "property": "electric field gradients and quadrupole couplings", "method": {"name": "r²SCAN", "program": "our DFT code", "known_error": "In our tests on 74 crystals, 83 quadrupole couplings of various elements lay typically 10% from the measured ones, and within 25% four times in five, though small ones can be far off."}, "notes": ["The gradients are for atoms at rest. Vzz is the tensor's principal value of largest size. A coupling is the size of eQVzz/h, for the isotope's tabulated quadrupole moment Q (Stone, IAEA, INDC(NDS)-0833, 2021).", "The gradient at Pd is what is left of large parts that cancel. In our repeats of gradients over 0.3 × 10²¹ V/m² that passed our other checks, our DFT code's and VASP's sizes differed by over a quarter at 3 of 36 sites of Pd and 12 of 55 of Pt."], "caution": "Some of these results are doubtful; see the notes after them.", "values": {"sites": {"Mg": {"Vzz_1e21_V_per_m2": -0.05, "asymmetry": 0.0, "isotope": "25Mg", "quadrupole_coupling_size_MHz": 0.261, "highest_NQR_line_MHz": 0.078}, "Ti": {"Vzz_1e21_V_per_m2": 0.88, "asymmetry": 0.0, "Vzz_axis": "along c", "isotope": "49Ti", "quadrupole_coupling_size_MHz": 5.28, "highest_NQR_line_MHz": 1.13}, "Pd": {"Vzz_1e21_V_per_m2": -4.43, "asymmetry": 0.0, "isotope": "105Pd", "quadrupole_coupling_size_MHz": 70.8, "highest_NQR_line_MHz": 21.2}}}, "structure": {"origin_choice": 2, "cell": {"a": 3.052, "c": 10.984}, "sites": [["Mg", "2c", 0.25, 0.25, 0.1125], ["Ti", "2c", 0.25, 0.25, 0.4188], ["Pd", "2c", 0.25, 0.25, 0.7288]], "relaxed_in": "r²SCAN", "starting_structure": "a calculated one from the Alexandria database"}, "ground_state": {"method": "r²SCAN", "program": "our DFT code", "energy_above_hull_meV_per_atom": 0, "magnetic_order": "none"}, "notes_on_the_results": {"notes": ["At Mg and Pd, a coarser mesh of k-points may change the gradient by up to a quarter, or by 0.04 × 10²¹ V/m² where it is small.", "The remaining notes are on the crystal's structure and ground state.", "The crystal's relaxation began in space group P2_1/m with 6 atoms in the primitive cell, and ended within 0.03 Å of the higher symmetry of space group P4/nmm."]}, "run_times": {"this_property": ["Our DFT code, r²SCAN single point with electric field gradients (6 atoms, 3,920 k-points): 9 s on 16 vCPUs (AMD EPYC).", "Our DFT code, r²SCAN single point with electric field gradients (6 atoms, 1,800 k-points): 18 s on 4 vCPUs (AMD EPYC).", "Together these used 3.6 vCPU-minutes."]}}